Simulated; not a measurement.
{"film": "amorphous In–Ga–Zn oxide (In:Ga:Zn = 3:2:1)", "defect": "one added H", "method": "Plane-wave PAW DFT in VASP 6.6.1, with the potentials In_d, Ga_d_GW, Zn, O and H, at 450 eV, in a periodic amorphous cell of about 72 metal atoms, made self-consistent at the one k-point (¼, ¼, ¼). Each run begins with a rough one in PBEsol, which in a charged cell gives a BRMIX warning, as it starts from neutral atoms. Every run is a single point at a structure that r²SCAN relaxed in our DFT code, in a cell that a learned potential had quenched. A defect's structure is a minimum from a search about one site. It needn't be the lowest there, nor its charge the stable one. The cell has one defect for about 100 O, and a uniform background cancels any charge. Its O are matched to the perfect film's by the least movement, which also names any vacant site, and a distance from the defect is from the nearest of that site and its H. r²SCAN and LAK are meta-GGAs, and HSE06 is a screened hybrid. A quadrupole coupling, as NMR sees it, is C_Q = eQV_zz/h, where V_zz is the largest principal value in size of the electric field gradient at the nucleus, with the atoms at rest and no spin. η is that tensor's asymmetry, from 0 to 1, and near 1 the sign of C_Q means little. Q is 2.85783 for ²H, −25.58 for ¹⁷O, 772 for ¹¹⁵In, 107 for ⁷¹Ga and 122 for ⁶⁷Zn, in mb (Pyykkö, Mol. Phys. 116, 1328, 2018), the last good to 8%. The cores are frozen, so their polarisation is left out. The atoms described are any H, any hydroxyl's O, the nearest metal to any H on metal and, where electrons are trapped, the nearby metal or pair of metals whose spheres gain most s electrons in r²SCAN. Beside an H, those must also match the metals that hold the electrons in our DFT code. If that leaves no O or no metal, the most changed one is added, which is that within 4 Å whose 1s level the defect moves most, up or down. In, Ga and Zn count as bonded to O within 2.65, 2.35 and 2.5 Å, and to H within 2.45, 2.2 and 2.25, and H to O within 1.3.", "film's_making": "The film is modelled by 8 cubic, periodic and stoichiometric cells of 174 atoms, with no surface and no hydrogen of their own. A learned potential cooled each from a melt, at 10 K/ps from 1,900 to 700 K, at no pressure. r²SCAN relaxed the cells to zero pressure, though a cube keeps a shear stress of about 1 GPa, and aged them: it put a vacancy (neutral, and +2) or a proton at each O, or a hydride beside each metal atom, relaxed, undid that and relaxed again, and kept any form that was over 0.04 eV lower with no O–O or metal–metal bond. A wider search can still find lower ones. A sputtered or ALD film isn't made so, and its structure may differ.", "known_errors": "Against PySCF's r²SCAN with all electrons in 11 small molecules, the gradients at In, Ga and Zn were on average 10 to 12% too small with the usual potentials, and 2 to 4% with semicore ones, which free the next s and p shells. With either they were about 4% too small at O, and 3% too large at H. In four cells of amorphous InGaZnO₄, semicore potentials raised In's by 10%, Ga's by 9% and Zn's by 4%. No value here is corrected for that. In five defects' cells with the usual potentials, a cutoff of 600 eV or four k-points moved an element's in r²SCAN by under 1% on average. No larger cell was tried, and no second code has repeated a film.", "lab_check": "Against seven measured couplings of Zn, Ga and O in crystalline oxides and hydroxides, r²SCAN's median miss was 20%, which misses our bar of 15%, LAK's 20% and HSE06's 18%. r²SCAN's were 20 to 26% too small at three Ga, 43% at the one Zn, and up to 17% too large at three O. With semicore potentials, which we tried afterwards, its median miss was 18%. We found none at In or H, or in a film.", "series": "Quadrupole couplings: added H atoms in amorphous In–Ga–Zn oxide (In:Ga:Zn = 3:2:1)", "cell": {"name": "cell 7, site 78", "atoms_with_no_defect": "In36 Ga24 Zn12 O102", "side_Å": 13.07, "film's_density_g/cm³": 6.15}, "charge": "−1", "hydrogen_is": "H on metal", "atoms_within_4_Å_of_the_defect_or_described_below,_by_their_numbers_in_this_cell,_xyz_in_Å": "H 174: 0.00 0.00 0.00; Zn 67: -1.27 1.05 -0.84; In 10: 1.34 -0.81 -1.03; O 140: 0.18 2.34 -0.88; O 129: -0.01 -2.43 -0.71; Ga 59: -1.61 -2.01 -0.01; O 114: 2.01 0.56 1.69; O 87: -2.23 -0.83 -1.34; O 79: 0.27 -0.38 -2.84; O 112: -1.98 -1.44 1.67; Ga 44: 0.79 -0.06 2.89; In 24: 1.91 2.28 0.38; O 105: -0.83 0.85 2.78; O 78: -2.81 1.20 0.42; O 139: 2.82 0.84 -1.00; Ga 58: -2.43 0.32 1.97; O 146: 0.69 -1.89 2.76; O 102: 3.07 -1.98 -0.54; O 159: -2.15 2.26 -2.29; In 25: -1.45 -1.46 -3.29; O 122: 0.53 3.54 1.62", "about_this_form": ["This form came from a search for H on metal, which usually isn't the lowest at this charge: in r²SCAN a hydroxyl beside a metal–metal bond is often lower."], "nuclei": [{"nucleus": "²H of atom 174", "is": "an H on metal", "neighbours_(and_how_many_O_each_metal_has)": "Zn at 1.85 Å (4 O), In at 1.87 Å (4 O); nearest O at 2.51 and 2.54 Å", "C_Q_MHz": {"r²SCAN": 0.039, "LAK": 0.04, "HSE06": 0.04}, "η": {"r²SCAN": 0.31, "LAK": 0.29, "HSE06": 0.34}}, {"nucleus": "¹⁷O of atom 129", "is": "the most changed O within 4 Å", "neighbours_(and_how_many_O_each_metal_has)": "Ga at 1.80 Å (4 O), In at 2.04 Å (5 O), In at 2.13 Å (4 O)", "from_the_defect_Å": 2.54, "in_the_perfect_film": "Ga at 1.81 Å (4 O), In at 2.10 Å (5 O), In at 2.17 Å (6 O)", "moved_from_there_Å": 0.26, "in_the_perfect_film_in_r²SCAN": {"C_Q_MHz": 5.63, "η": 0.1}, "C_Q_MHz": {"r²SCAN": 4.73, "LAK": 4.32, "HSE06": 4.97}, "η": {"r²SCAN": 0.39, "LAK": 0.41, "HSE06": 0.38}}, {"nucleus": "⁶⁷Zn of atom 67", "is": "the nearest metal to an H on metal", "neighbours": "O at 1.94, 1.99, 2.08 and 2.17 Å; H at 1.85 Å; nearest metal In at 3.08 Å", "from_the_defect_Å": 1.85, "in_the_perfect_film": "O at 1.90, 1.99, 2.00 and 2.05 Å; nearest metal In at 2.99 Å", "moved_from_there_Å": 0.21, "in_the_perfect_film_in_r²SCAN": {"C_Q_MHz": -21.0, "η": 0.28}, "C_Q_MHz": {"r²SCAN": -19.4, "LAK": -19.6, "HSE06": -19.9}, "η": {"r²SCAN": 0.89, "LAK": 0.94, "HSE06": 0.91}}], "other_atoms_within_4_Å": {"columns": "the atom (and its neighbours), its distance from the defect in Å, C_Q in MHz in the perfect film in r²SCAN, the same here in r²SCAN, LAK and HSE06, and η here in r²SCAN", "rows": ["In 10 (4 O and 1 H, was 6 O) 1.87 292 157 155 166 0.86", "O 140 (In2Zn2) 2.51 -2.42 -2.51 -2.34 -2.65 0.25", "Ga 59 (4 O) 2.57 -18.8 -19.9 -19.9 -20.7 0.49", "O 114 (In2Ga) 2.68 5.21 4.77 4.43 5.02 0.35", "O 87 (In2GaZn) 2.73 -1.97 2.73 2.62 2.88 0.48", "O 79 (In2Ga) 2.88 3.63 4.88 4.52 5.14 0.41", "O 112 (Ga2Zn) 2.97 5.55 5.64 5.32 5.78 0.39", "Ga 44 (4 O) 3.00 -9.0 -8.7 -8.6 -8.8 0.88", "In 24 (6 O) 3.00 -132 -138 -137 -146 0.73", "O 105 (Ga2Zn) 3.03 4.95 5.02 4.68 5.21 0.62", "O 78 (InGaZn) 3.08 -3.58 -3.37 -3.20 -3.49 0.69", "O 139 (In4) 3.11 2.36 2.47 2.34 2.60 0.35", "Ga 58 (4 O) 3.15 11.4 -11.6 -11.7 -12.3 0.79", "O 146 (InGaZn) 3.42 5.42 5.29 4.86 5.52 0.61", "O 102 (In3Ga) 3.69 -4.02 -3.74 -3.56 -3.90 0.80", "O 159 (In2Zn) 3.87 -3.75 -3.86 3.61 -4.12 0.97", "In 25 (5 O) 3.88 129 -131 -130 -140 0.59", "O 122 (InZn3) 3.93 -2.04 -2.07 -2.02 -2.10 0.78"]}, "run_times": ["r²SCAN ground state, with core levels and field gradients, in VASP, 2 runs (174 to 175 atoms): 820 to 1,096 s each on 16 vCPUs (AMD EPYC, Intel Xeon).", "LAK ground state, with core levels and field gradients, in VASP (175 atoms): 699 s on 16 vCPUs (Intel Xeon).", "HSE06 ground state, with core levels and field gradients, in VASP (175 atoms): 3,486 s on 16 vCPUs (AMD EPYC)."]}